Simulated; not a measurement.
{"formula": "KNaWO2F4", "space_group": "P4/nmm", "property": "orbital make-up of the electronic states", "method": {"name": "r²SCAN, with Löwdin's projections of the states", "program": "our DFT code", "known_error": "In our tests on 61 crystals, our DFT code and VASP agreed within 0.05 eV on a centre and 1 point on a share nine times in ten, but another choice of orbitals often changes a share by 10 to 60% of itself, and typically moves a centre by 0.1 eV, or by 0.3 for an early metal's d and 0.7 for a metal's p."}, "notes": ["Our DFT code projects the states on free atoms' orbitals, made orthogonal by Löwdin's method, and our own script averages over energy, so counts and shares are approximate.", "A shell's centre is the mean energy of the middle 80% of its filled states, over all its element's atoms, and its marks are the means around their 10% and 90% points. Its count includes its share of the bonds, so a formally empty shell has one too.", "What a shell has below the lowest energy that is counted, as in the 2s bands of N, O and F, is left out, so its count can be short.", "Energies are from the valence-band top, and states are counted down to −12 eV, or −17 for K 3p. A shell may have gaps between its marks, so its centre is a mean and needn't be a level. Weight in a distant band can pull a mark far out, and the centre too.", "The shares of the highest filled and the lowest empty state are means over any states that are degenerate with them. Those within 0.3 eV can differ, since a flatter band nearby can outweigh that state.", "The rest of the states lies in shells that aren't named, such as most elements' outer s, or in no orbital, as between the atoms. Most metals' empty p shells aren't projected on, so their neighbours' counts and shares take in part of that weight.", "These states are calculated without spin–orbit coupling, which would split W 5d.", "The remaining notes are on the crystal's structure and ground state.", "The gap in r²SCAN is typically 20 to 30% too narrow, by our tests."], "values": {"filled_shells": {"K 3p": {"electrons_per_atom": 6.0, "centre_eV": -11.5, "lower_mark_eV": -11.6, "upper_mark_eV": -11.4}, "W 5d": {"electrons_per_atom": 3.0, "centre_eV": -4.47, "lower_mark_eV": -6.4, "upper_mark_eV": -1.3}, "O 2p": {"electrons_per_atom": 4.9, "centre_eV": -1.02, "lower_mark_eV": -3.7, "upper_mark_eV": -0.1}, "F 2p": {"electrons_per_atom": 5.6, "centre_eV": -4.4, "lower_mark_eV": -6.2, "upper_mark_eV": -2.9}}, "shares_within_0.3_eV_of_the_valence_band_top_percent": {"O 2p": 94, "F 2p": 2, "the rest": 4}, "shares_within_0.3_eV_of_the_conduction_band_bottom_percent": {"W 5d": 74, "F 2p": 23, "the rest": 3}, "shares_of_the_highest_filled_state_percent": {"O 2p": 94, "F 2p": 3, "the rest": 4}, "shares_of_the_lowest_empty_state_percent": {"W 5d": 73, "F 2p": 22, "the rest": 5}}, "structure": {"origin_choice": 2, "cell": {"a": 5.966, "c": 8.293}, "sites": [["K", "2a", 0.75, 0.25, 0], ["Na", "2c", 0.25, 0.25, 0.2729], ["W", "2c", 0.25, 0.25, 0.7564], ["O", "2c", 0.25, 0.25, 0.5437], ["O", "2c", 0.25, 0.25, 0.9791], ["F", "8j", 0.0216, 0.0216, 0.765]], "relaxed_in": "r²SCAN", "starting_structure": "a calculated one from the Materials Project"}, "ground_state": {"method": "r²SCAN", "program": "our DFT code", "energy_above_hull_meV_per_atom": 148, "magnetic_order": "none"}, "notes_on_the_results": {"notes": ["The highest energy at which K 3p holds most of the states is −11.42 eV, and the next band begins 4.75 eV above that."]}, "run_times": {"this_property": ["Our DFT code, r²SCAN single point with density of states (18 atoms, 75 k-points, 700-point k-mesh for the density of states): 19 s on 16 vCPUs (AMD EPYC)."]}}